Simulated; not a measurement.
{"formula": "Zr2SeS3", "space_group": "C2/m", "property": "point defect", "of": {"defect": "Se vacancy"}, "method": {"name": "r²SCAN+rVV10 supercell at one k-point, searched from several starting structures in PBEsol, corrected for its size, and set against HSE06's band edges", "program": "VASP 6.6.1, with our DFT code for the band edges and the permittivity, and pydefect 0.10.1 for the correction", "known_error": "Seven anion vacancies' levels were 0.6 eV from measured ones on average; formation energies were 0.5 eV off for Schottky and Frenkel pairs, nearly all in halides, and a like calculation of neutral oxygen vacancies was 0.8 eV off."}, "notes": ["Charges from +2 to 0 were calculated, in a supercell of 48 atoms whose images lie 9.8 Å apart. There, at one mean-value k-point, away from Γ, VASP relaxed five defect structures with PBEsol, and then, with r²SCAN+rVV10, the best at each charge that the defect held. A relaxation stops, often at its first step in the second functional, once it is predicted to gain under 4 meV more in the first or 8 meV in the second, and that gain is counted. One that runs out of steps may have up to 50 meV left. The size correction (after Kumagai and Oba) uses a static permittivity of 5 to 46 by axis."], "caution": "Some of these results are doubtful; see the notes after them.", "structure": {"cell": {"a": 16.075, "b": 3.707, "c": 12.832, "beta": 130.54}, "sites": [["Zr", "4i", 0.2457, 0, 0.1206], ["Zr", "4i", 0.2528, 0, 0.626], ["Se", "4i", 0.1209, 0, 0.6865], ["S", "4i", 0.1314, 0, 0.1949], ["S", "4i", 0.3677, 0, 0.0549], ["S", "4i", 0.3662, 0, 0.5518]], "relaxed_in": "r²SCAN+rVV10", "starting_structure": "a calculated one from the Alexandria database"}, "values": {"host_band_gap_eV": 1.34, "stable_charges": [2, 1, 0], "further_charges_may_be_stable": true, "transition_levels": [{"charges": "+2/+1", "above_valence_band_eV": 1.29, "below_conduction_band_eV": 0.05, "kind": "shallow donor"}, {"charges": "+1/0", "above_valence_band_eV": 1.33, "below_conduction_band_eV": 0.01, "kind": "shallow donor"}], "formation_energy_with_fermi_level_at_valence_band_top_eV": {"+2": -0.55, "+1": 0.74, "0": 2.06}, "formation_energy_with_fermi_level_in_mid_gap_eV": 0.79, "growth_for_these_energies": {"favours_the_defect": "most", "chemical_potentials_from_elements_at_0_K_eV": {"Se": -0.96}, "in_equilibrium_with": ["the phases into which the crystal would decompose, in its place", "solid ZrS₂ from the Materials Project", "solid ZrSe₂ from the Materials Project", "solid Zr₅S₈ (structure by analogy)"]}, "opposite_growth": {"chemical_potentials_from_elements_at_0_K_eV": {"Se": -0.27}, "in_equilibrium_with": ["the phases into which the crystal would decompose, in its place", "solid ZrS₂ from the Materials Project", "solid ZrSe₂ from the Materials Project", "solid ZrSe₂S from OQMD"], "adds_to_formation_energy_eV": 0.69}}, "ground_state": {"method": "r²SCAN+rVV10", "program": "our DFT code", "energy_above_hull_meV_per_atom": 10, "magnetic_order": "none"}, "notes_on_the_results": {"notes": ["Aligned by the mean electrostatic potential, HSE06's valence-band top lies 0.24 eV below r²SCAN+rVV10's, and its conduction-band bottom 0.18 eV above r²SCAN+rVV10's, whose gap is 0.92 eV with the supercell's settings. Unless it is said below, a deep level stays put while those edges move, so its depth changes by that edge's shift.", "The level (+2/+1) is shallow: no deeper state of its electron was found by a search that began in PBEsol, and a hydrogen-like model with a calculated band mass of 0.51 free-electron masses binds it by roughly 0.054 eV. The level (+1/0) is shallow: no deeper state of its electron was found by a search that began in PBEsol, and a hydrogen-like model with a calculated band mass of 0.51 free-electron masses binds it by roughly 0.014 eV.", "At a charge of +2, its 3 nearest Zr (at first 2.69 Å away) move about 0.35 Å outwards.", "These energies put the crystal 10 meV per atom above its competing phases of other formulas, which is within the functional's error, so it is taken as level with them, which narrows the chemical potentials' range or fixes them.", "No run was made at a negative charge, since the search stops where PBEsol shows no level of the defect's own for more electrons, so such a state isn't ruled out.", "With the Fermi level less than 0.28 eV above the valence-band top its energy is below zero, so it would form until it had pushed the Fermi level back.", "The remaining notes are on the crystal's structure and ground state.", "At its size, the gap in r²SCAN+rVV10 is typically 20 to 40% too narrow, by our tests, and can be under half the real one."]}, "run_times": {"this_property": ["Our DFT code, r²SCAN single point, 2 runs (12 atoms): 14 s (36 k-points) and 24 s (135 k-points) on 4 vCPUs (AMD EPYC).", "Our DFT code, r²SCAN single point with band energies, 2 runs (12 atoms, 80 k-points): 9 s (bands at 69 k-points) and 15 s (bands at 157 k-points) on 16 vCPUs (AMD EPYC).", "Our DFT code, HSE06 single point with band energies (12 atoms, 60 k-points, bands at 4 k-points): 2.8 min on 16 vCPUs (AMD EPYC).", "Our DFT code, r²SCAN single point with band energies (12 atoms, 81 k-points, bands at 4 k-points): 12 s on 4 vCPUs (AMD EPYC).", "Our DFT code, r²SCAN DFPT Γ-point phonons, permittivity and Born charges with their ground state (12 atoms, 80 k-points, 320-point k-mesh for the density and further k-points of its own for the field's response): 2.5 min on 16 vCPUs (AMD EPYC).", "pydefect, finite-size charge corrections, 4 runs: 2 to 3 s each on 4 vCPUs (AMD EPYC), summing to 11 s.", "Its runs, timed or not, include those on the perfect crystal, and any on an element, but not those behind its hull of competing phases."]}}